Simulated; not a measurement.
{"formula": "CoCrI6", "space_group": "C2/c", "property": "plasma frequency and Fermi velocity", "method": {"name": "r²SCAN+U+rVV10 (U = 2.3 eV on Co and 1 eV on Cr)", "program": "The DFT code and BoltzTraP2 26.3.1", "known_error": "In our tests on 28 metals, its plasma frequencies missed the measured ones by 13% in the median and were mostly too high, most of all in the magnets Fe and FeSn, at 1.7 and 2.6 times the measured."}, "notes": ["BoltzTraP2 interpolated the bands from 2216 irreducible k-points. The sums over the Fermi surface are at 300 K, without spin–orbit coupling. The plasma frequency is Drude's, unscreened. All electrons are taken to have one mean free path λ, which isn't calculated. Correlations that make electrons heavier are left out.", "These figures depend on the U, and this method can leave a real Mott insulator metallic.", "These are the figures of the magnetic order that is given, and can change much with that order.", "The remaining notes are on the crystal's structure and ground state.", "r²SCAN+U+rVV10 can choose the wrong magnetic order, or give one to a crystal that really has none."], "caution": "The crystal's structure or ground state is in some doubt; see the notes after the results.", "values": {"plasma_frequency_eV": 1.0, "rms_fermi_velocity_1e5_m_per_s": 1.19, "resistivity_times_mean_free_path_1e-16_ohm_m2": 65.1, "lowest_plasma_frequency_eV": 0.86, "highest_plasma_frequency_eV": 1.09, "resistivity_times_mean_free_path_along_best_axis_1e-16_ohm_m2": 55.9, "resistivity_times_mean_free_path_along_worst_axis_1e-16_ohm_m2": 81.2, "spin_polarisation_of_current_percent": 98}, "structure": {"cell": {"a": 6.834, "b": 12.035, "c": 13.027, "beta": 91.21}, "sites": [["Co", "4e", 0, 0.1694, 0.25], ["Cr", "4e", 0, 0.5004, 0.25], ["I", "8f", 0.1538, 0.3366, 0.3721], ["I", "8f", 0.1759, 0.006, 0.3691], ["I", "8f", 0.1731, 0.3402, 0.8709]], "relaxed_in": "r²SCAN+U+rVV10 (U = 2.3 eV on Co and 1 eV on Cr)", "starting_structure": "a guess, made by putting other elements into another crystal's structure, and relaxing or resizing it with learned potentials"}, "ground_state": {"method": "r²SCAN+U+rVV10", "program": "dft", "energy_above_hull_meV_per_atom": 72, "magnetic_order": "ferromagnetic"}, "notes_on_the_results": {"notes": ["The plasma frequency is 1.09 eV at 6° from a, 1.03 along b and 0.86 at 6° from the normal to the ab plane, with a root mean square of 1.00.", "The resistivity times λ is 55.9 × 10⁻¹⁶ Ω m² at 8° from a, 63.1 along b and 81.2 at 8° from the normal to the ab plane, with a harmonic mean of 65.1.", "The mean plasma frequency is 0.99 eV for the majority spin and 0.10 eV for the minority spin, which add in squares. In these sums the two spins have 0.89 and 0.01 states per eV and atom, with root-mean-square velocities of 1.19 and 1.17 × 10⁵ m/s. With one relaxation time, the current's spin polarisation is 98%, in favour of the majority spin.", "The remaining notes are on the crystal's structure and ground state.", "The crystal comes out as a metal with its U, which suits insulators: a U favours moments, and an order of charges or orbitals that would open a gap can be missed."]}, "run_times": {"this_property": ["r²SCAN+U+rVV10 single point with band energies, 16 runs (16 atoms, 160 k-points, spin-polarised): from 68 s (bands at 286 k-points) to 6.8 min (bands at 369 k-points) on 16 vCPUs, summing to 46 min.", "BoltzTraP2, band interpolation and Boltzmann transport, 5 runs (16 atoms, 17 bands): from 4 s (47 irreducible k-points) to 32 s (2,216 irreducible k-points) on 4 vCPUs (AMD EPYC), summing to 55 s.", "Together these used 12 vCPU-hours."]}}